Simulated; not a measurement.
{"guest": "S", "face": "Al₃Sc(111)", "about": "S in place of Al, from the face inwards. That bears on whether it gathers at the face of a growing film of Al3Sc, or is buried in it. The face was cut from the crystal with a = 4.09 Å, with Al and Sc outermost.", "method": "Plane-wave PAW DFT in VASP 6.6.1, with its usual datasets at 450 eV. rev-vdW-DF2 made the structures, from the proposals of the learned potential PET-MAD. RPBE, BEEF-vdW and r²SCAN+rVV10 are single points on those, with all lengths scaled to each one's own lattice. The face is an ideal one, in a small cell with no other defect, and energies are electronic unless they say otherwise. The slab is Al54Sc18, 12.0 Å thick with its lowest 24 atoms held, in a cell of 0.87 nm² by 25.3 Å. Its k-mesh is 2×2 shifted for structures and 4×4 shifted for energies, which are extrapolated from a Gaussian smearing of 0.2 eV, and have a dipole correction. The slab's runs have no spin, and each state was tested for a magnet from one start in rev-vdW-DF2. Against rev-vdW-DF2's, lengths are +1.1% in RPBE, +0.1% in BEEF-vdW, -0.3% in r²SCAN+rVV10. The guest is counted from H2S less H2, in the gas, and the atom that it replaces from solid Al, which needn't be in equilibrium with this compound.", "search": "One Al atom was replaced in each of 3 of its planes. At each site, PET-MAD relaxed 32 starts up to 1.5 Å off the site, and DFT the lowest one or two that stayed within 2.4 Å of it and left the other atoms on theirs. Any structure in which whole planes of the film had slid was set aside, even if lower, since these values are for the unfaulted film. The guest may be lower between the atoms, on top of the face, or where a neighbour has filled the site, none of which is sought here, and nor is any barrier.", "known_errors": ["Our check against measurements, mostly quoted ones, had only lone atoms in pure metals, with no halogen and only two on a lattice site. It added the interstitials' zero-point energies. For the deepest H's energy against the enthalpy of solution in the bulk, in 14 cases (H), rev-vdW-DF2 was off by a mean 0.11 eV (24% of their mean size), and by 21% in the changes between them, which met our mark. The first figure is 42% in RPBE, 52% in BEEF-vdW and 23% in r²SCAN+rVV10. For the face's state against the deepest, beside the enthalpy of segregation, in 15 cases (C, S, Si and H), rev-vdW-DF2 was off by a mean 0.29 eV (23% of their mean size), and by 56% in the changes between them, which missed our mark. The first figure is 25% in RPBE, 25% in BEEF-vdW and 30% in r²SCAN+rVV10. Those on a lattice site were off by 0.70 eV (50%) and 0.75 eV (79%), against measurements that we had marked beforehand as weak.", "In random samples, the differences between a case's states and tops moved by a mean 0.01 eV (1% of their mean size) and at most 0.10 eV, in 174 cases, with two more k-points each way in rev-vdW-DF2. Lone atoms' formation energies then moved by a mean 0.01 eV (1% of their mean size) and at most 0.14 eV, in 171 cases. The Bader charges' grid wasn't tested.", "Our DFT code, a second code with its own datasets, differed on the energies between states and tops by a mean 0.02 eV (1% of their mean size) and at most 0.14 eV, in 122 cases, and in r²SCAN+rVV10 by a mean 0.02 eV (1% of their mean size) and at most 0.15 eV, in 122 cases. It didn't repeat the formation energies.", "On lattice sites, a larger slab moved those differences in rev-vdW-DF2 by a mean 0.11 eV (13% of their mean size) and at most 0.53 eV, in 18 cases, and the formation energies by a mean 0.09 eV (5% of their mean size) and at most 0.59 eV, in 20 cases.", "Between the atoms, a larger slab moved those differences in rev-vdW-DF2 by a mean 0.08 eV (4% of their mean size) and at most 0.37 eV, in 9 cases, and the formation energies by a mean 0.05 eV (4% of their mean size) and at most 0.20 eV, in 9 cases.", "With three times the starts, on the same potential, 1 of 119 states and 1 of 15 tops were new or over 0.05 eV lower."], "sites": [{"site_under_the_outermost_atoms_Å": 0.0, "the_guest_lies": "in the site", "formation_energy_eV": {"rev-vdW-DF2": -1.22, "RPBE": -0.61, "BEEF-vdW": -0.99, "r²SCAN+rVV10": -1.1, "range": "0.61 eV, 62% of their mean size", "signs": "agree"}, "energy_over_that_at_4.9_Å_eV": {"rev-vdW-DF2": -1.18, "RPBE": -1.26, "BEEF-vdW": -1.35, "r²SCAN+rVV10": -1.41, "range": "0.23 eV, 18% of their mean size", "signs": "agree"}, "in_rev-vdW-DF2": {"move_off_the_site_Å": 0.68, "height_over_the_clean_face's_outermost_atoms_Å": 0.1, "nearest_neighbours_Å": {"Al": [2.56, 2.56], "Sc": [2.77, 2.8, 2.8]}, "bader_charge_e": -1.42, "largest_move_of_a_film_atom_Å": 0.22, "it_and_its_neighbours_Å": "S 0.00 0.00 0.10; Al 0.23 -2.55 -0.05; Al -2.32 -1.07 -0.05; Sc -0.48 -0.84 -2.49; Sc 2.64 -0.87 -0.22; Sc -2.07 1.86 -0.22"}}, {"site_under_the_outermost_atoms_Å": 2.5, "the_guest_lies": "in the site", "formation_energy_eV": {"rev-vdW-DF2": -0.45, "RPBE": 0.3, "BEEF-vdW": -0.04, "r²SCAN+rVV10": -0.13, "range": "0.75 eV, 326% of their mean size", "signs": "differ"}, "energy_over_that_at_4.9_Å_eV": {"rev-vdW-DF2": -0.41, "RPBE": -0.35, "BEEF-vdW": -0.4, "r²SCAN+rVV10": -0.44, "range": "0.09 eV, 23% of their mean size", "signs": "agree"}, "in_rev-vdW-DF2": {"move_off_the_site_Å": 0.13, "height_over_the_clean_face's_outermost_atoms_Å": -2.55, "nearest_neighbours_Å": {"Sc": [2.58, 2.66, 2.7, 2.7], "Al": [2.88, 2.88, 3.06, 3.06]}, "bader_charge_e": -1.36, "largest_move_of_a_film_atom_Å": 0.36, "it_and_its_neighbours_Å": "S 0.00 0.00 -2.55; Sc 0.80 1.39 -0.54; Sc -0.73 -1.26 -4.77; Sc 2.40 -1.25 -2.58; Sc -2.28 1.45 -2.58; Al 0.03 -2.88 -2.45; Al -2.51 -1.42 -2.45; Al -0.78 1.63 -5.02; Al 1.80 0.14 -5.02"}}, {"site_under_the_outermost_atoms_Å": 4.9, "the_guest_lies": "in the site", "formation_energy_eV": {"rev-vdW-DF2": -0.04, "RPBE": 0.65, "BEEF-vdW": 0.36, "r²SCAN+rVV10": 0.31, "range": "0.69 eV, 203% of their mean size", "signs": "differ"}, "in_rev-vdW-DF2": {"move_off_the_site_Å": 0.06, "height_over_the_clean_face's_outermost_atoms_Å": -4.94, "nearest_neighbours_Å": {"Sc": [2.64, 2.7, 2.74, 2.74], "Al": [2.98, 2.98, 3.01, 3.01, 3.04, 3.04, 3.1, 3.1]}, "bader_charge_e": -1.33, "largest_move_of_a_film_atom_Å": 0.28, "it_and_its_neighbours_Å": "S 0.00 0.00 -4.94; Sc 0.78 1.35 -2.80; Sc -0.77 -1.33 -7.16; Sc -2.36 1.39 -4.91; Sc 2.39 -1.34 -4.91; Al -2.59 -1.48 -4.89; Al 0.01 -2.98 -4.89; Al -0.80 1.56 -7.38; Al 1.75 0.08 -7.38; Al 0.02 3.04 -4.97; Al 2.62 1.54 -4.97; Al -1.76 0.01 -2.39; Al 0.89 -1.52 -2.39"}}], "doubts": ["Some of these results are doubtful; see the notes after them."], "notes_on_the_results": {"doubts": ["The state at 0.0 Å isn't the lowest that was found. A structure with the guest over 2.4 Å from the site lies 0.09 eV lower, in rev-vdW-DF2 on the structures' mesh, and such structures weren't sought for themselves."]}, "run_times": ["rev-vdW-DF2 single points on a crystal at several volumes in VASP, 2 runs (1 to 4 atoms): 364 to 396 s each on 16 vCPUs (AMD EPYC).", "RPBE single points on a crystal at several volumes in VASP, 2 runs (1 to 4 atoms): 19 to 30 s each on 16 vCPUs (AMD EPYC).", "BEEF-vdW single points on a crystal at several volumes in VASP, 2 runs (1 to 4 atoms): 347 to 408 s each on 16 vCPUs (AMD EPYC).", "r²SCAN+rVV10 single points on a crystal at several volumes in VASP, 2 runs (1 to 4 atoms): 100 to 170 s each on 16 vCPUs (AMD EPYC).", "a search with the learned potential PET-MAD, 4 runs (72 atoms): 57 to 106 s each on 16 vCPUs (AMD EPYC).", "rev-vdW-DF2 relaxation of a slab in VASP, with the learned potential PET-MAD choosing the steps, 9 runs (72 atoms): 397 to 783 s each on 16 vCPUs (AMD EPYC, Intel Xeon).", "rev-vdW-DF2 single point on a slab in VASP, with Bader's charges by critic2, 4 runs (72 atoms): 469 to 829 s each on 16 vCPUs (AMD EPYC, Intel Xeon).", "RPBE, BEEF-vdW and r²SCAN+rVV10 single points on a slab in VASP, 4 runs (72 atoms): 3,068 to 7,853 s each on 16 vCPUs (Intel Xeon).", "rev-vdW-DF2 test for spin in VASP, 4 runs (72 atoms): 769 to 856 s each on 16 vCPUs (AMD EPYC).", "rev-vdW-DF2 relaxation of a molecule, and its single points in four functionals, in VASP, 2 runs (2 to 3 atoms): 132 to 206 s each on 16 vCPUs (AMD EPYC)."]}